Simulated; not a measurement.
{"formula": "BaMg7Zn5", "space_group": "Imm2", "property": "orbital make-up of the electronic states", "method": {"name": "r²SCAN, with Löwdin's projections of the states", "program": "our DFT code", "known_error": "In our tests on 61 crystals, our DFT code and VASP agreed within 0.05 eV on a centre and 1 point on a share nine times in ten, but another choice of orbitals often changes a share by 10 to 60% of itself, and typically moves a centre by 0.1 eV, or by 0.3 for an early metal's d and 0.7 for a metal's p."}, "notes": ["Our DFT code projects the states on free atoms' orbitals, made orthogonal by Löwdin's method, and our own script averages over energy, so counts and shares are approximate.", "A shell's centre is the mean energy of the middle 80% of its filled states, over all its element's atoms, and its marks are the means around their 10% and 90% points. Its count includes its share of the bonds, so a formally empty shell has one too.", "In our tests against measurement (in arXiv:1505.05245 and arXiv:2007.11150), r²SCAN put the d states of Zn and Cd 1.6 to 3.2 eV too high.", "Energies are from the Fermi level, and states are counted down to −17 eV. A shell may have gaps between its marks, so its centre is a mean and needn't be a level. Weight in a distant band can pull a mark far out, and the centre too.", "Densities of states are of both spins, and are converged to about 5%, except beside narrow peaks and in dips. Those at the Fermi level are averaged over about 0.1 eV, so beside a steep edge they take in its tail.", "The empty d shell of Ba is projected on for the shares, and not for the counts.", "The d shell of Ba is wide enough to take in part of the neighbours' states, so its weight at the Fermi level can be too high.", "These states are calculated without spin–orbit coupling, which would split Ba 5p."], "caution": "Some of these results are doubtful; see the notes after them.", "structure": {"cell": {"a": 5.446, "b": 9.847, "c": 9.939}, "sites": [["Ba", "2a", 0, 0, 0], ["Mg", "2a", 0, 0, 0.3445], ["Mg", "2a", 0, 0, 0.6413], ["Mg", "2b", 0, 0.5, 0.2692], ["Mg", "4d", 0, 0.2854, 0.4991], ["Mg", "4d", 0, 0.3531, 0.9908], ["Zn", "2b", 0, 0.5, 0.7196], ["Zn", "8e", 0.2486, 0.2554, 0.7471]], "relaxed_in": "r²SCAN", "starting_structure": "a calculated one from the Alexandria database"}, "values": {"filled_shells": {"Ba 5p": {"electrons_per_atom": 6.0, "centre_eV": -13.49, "lower_mark_eV": -13.5, "upper_mark_eV": -13.4}, "Zn 3d": {"electrons_per_atom": 10.0, "centre_eV": -7.46, "lower_mark_eV": -7.8, "upper_mark_eV": -7.2}}, "states_at_the_fermi_level_per_eV_per_atom": 0.34, "mean_states_per_eV_per_atom_in_ranges_from_the_fermi_level": {"−1.5 to 0 eV": 0.4, "−0.3 to 0 eV": 0.36, "0 to 0.3 eV": 0.36, "0 to 1.5 eV": 0.33}, "shares_at_the_fermi_level_percent": {"Ba 5d": 24, "Zn 3d": 1, "the rest": 76}, "states_at_the_fermi_level_per_eV_per_atom_of_its_element": {"Ba 5d": 1.04, "Zn 3d": 0.005}}, "ground_state": {"method": "r²SCAN", "program": "our DFT code", "energy_above_hull_meV_per_atom": 34, "magnetic_order": "none"}, "notes_on_the_results": {"notes": ["Within 1.5 eV of the Fermi level the density of states, per eV and atom and averaged over about 0.1 eV, is highest (0.47) at −0.70 eV. Within 1.5 eV of the Fermi level it is lowest (0.28) at +0.70 eV.", "The rest of the states lies in shells that aren't named, such as most elements' outer s, or in no orbital, as between the atoms. At the Fermi level it is so large that the named shells are a poor description. Most metals' empty p shells aren't projected on, so their neighbours' counts and shares take in part of that weight."]}, "run_times": {"this_property": ["Our DFT code, r²SCAN single point with density of states, 2 runs (13 atoms, 8×8×8 k-mesh, 14×14×14 k-mesh for the density of states): 99 s to 1.7 min each on 16 vCPUs (AMD EPYC).", "Of these, the runs added for the analysis of the shells (methods run: r²SCAN) used 26 vCPU-minutes.", "Of these, the runs added for the analysis of the Fermi level (methods run: r²SCAN) used 27 vCPU-minutes.", "A calculation may also rest on runs that weren't added for it."]}}